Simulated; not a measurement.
{"formula": "Tl2SiF6", "space_group": "Fm-3m", "property": "refractive index and optical absorption", "method": {"name": "r²SCAN by independent particles, moved to HSE06's gap, without excitons, local fields, phonons or spin–orbit coupling", "program": "dft", "known_error": "In our tests on 54 crystals with direct gaps over 1.2 eV, it missed the refractive index measured below the gap by 3% on average, while Abbe numbers were about a quarter too high, and absorption near the edge was often only half the measured."}, "notes": ["The onsets share the error of HSE06's gap. In our tests on ten halides of Tl or Pb, HSE06 without spin–orbit coupling missed the measured gap by 0.3 eV on average, either way.", "In our tests on five halides of Tl or Pb, HSE06's gap with the coupling was 0.4 to 1.0 eV narrower than the measured one.", "The remaining notes are on the crystal's structure and ground state.", "Without spin–orbit coupling, the gap in r²SCAN of a halide of Tl or Pb is typically about 10% too narrow.", "With spin–orbit coupling a gap in r²SCAN is usually too narrow, so it needn't be nearer the real one than the gap without."], "caution": "Some of these results are doubtful; see the notes after them.", "structure": {"cell": {"a": 8.442}, "sites": [["Tl", "8c", 0.25, 0.25, 0.25], ["Si", "4a", 0, 0, 0], ["F", "24e", 0.2013, 0, 0]], "relaxed_in": "r²SCAN", "starting_structure": "a calculated one from the Materials Project"}, "values": {"refractive_index_at_long_wavelengths": 1.64, "electronic_permittivity": 2.69, "refractive_index_at_589_nm": 1.66, "abbe_number": 41, "onset_of_direct_absorption_at_1_per_μm_eV": 6.12, "onset_above_band_gap_eV": 0.0, "onset_of_direct_absorption_at_10_per_μm_eV": 6.25, "direct_absorption_at_589_nm_per_μm": 0, "efficiency_of_an_ideal_solar_cell_0.5_μm_thick_by_direct_absorption_percent": 0.0}, "measured": ["The measured refractive index is 1.546, on a powder (Swanson et al., NBS Circular 539, 1956).", "An index that is measured with visible or near-infrared light lies above its long-wavelength limit, and the more so the nearer the light is to the gap."], "ground_state": {"method": "r²SCAN", "program": "dft", "energy_above_hull_meV_per_atom": 0, "magnetic_order": "none"}, "notes_on_the_results": {"notes": ["Every transition is moved up by 0.75 eV, which makes the least direct gap 6.12 eV, as in HSE06. That is also its band gap.", "The transition across r²SCAN's least direct gap, at X, is allowed: its Kane energy 2|p|²/m is 4.21 eV, as a mean over polarisations.", "Up to 13 eV, the mean ε₂, smoothed, has peaks of 3.5 at 7.7 eV, 3.9 at 8.5 eV and 1.1 at 11.9 eV.", "Spin–orbit coupling, which is left out, narrows the least direct gap by 0.23 eV, and may move the onsets by as much."]}, "run_times": {"this_property": ["HSE06 single point (9 atoms, 4×4×4 k-mesh): 8 s on 16 vCPUs (AMD EPYC).", "r²SCAN single point with independent-particle optics, 2 runs (9 atoms, 5×5×5 k-mesh): 5 s (1 k-point for the optics, 20 empty bands) and 23 s (32 empty bands) on 4 vCPUs (AMD EPYC).", "Together these used 4.0 vCPU-minutes."]}}